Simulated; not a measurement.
{"formula": "Pt2Cu3", "space_group": "R-3m", "property": "electric field gradients and quadrupole couplings", "method": {"name": "r²SCAN", "program": "dft", "known_error": "These runs use's own PAW data, which differ from the ground state's."}, "notes": ["The gradients are for atoms at rest. Vzz is the tensor's principal value of largest size. A coupling is the size of eQVzz/h, for the isotope's tabulated quadrupole moment Q (Stone, IAEA, INDC(NDS)-0833, 2021). A site's number counts its element's sites in the structure's order.", "Spin–orbit coupling is left out, which can move the gradients at and beside Pt. In our tests it moved some heavy elements' by next to nothing, and Bi's in Bi₂Se₃ by over half.", "We haven't compared a gradient at Pt with measurement, so the known error doesn't cover it."], "caution": "Some of these results are doubtful; see the notes after them.", "structure": {"cell": {"a": 2.694, "c": 31.649}, "sites": [["Pt", "6c", 0, 0, 0.4011], ["Cu", "3a", 0, 0, 0], ["Cu", "6c", 0, 0, 0.1973]], "relaxed_in": "r²SCAN", "starting_structure": "a calculated one from the Alexandria database"}, "values": {"sites": {"Pt": {"Vzz_1e21_V_per_m2": 4.02, "asymmetry": 0.0, "Vzz_axis": "along c"}, "Cu1": {"Vzz_1e21_V_per_m2": -2.5, "asymmetry": 0.0, "isotope": "63Cu", "quadrupole_coupling_size_MHz": 13.3, "highest_NQR_line_MHz": 6.65}, "Cu2": {"Vzz_1e21_V_per_m2": -2.01, "asymmetry": 0.0, "isotope": "63Cu", "quadrupole_coupling_size_MHz": 10.7, "highest_NQR_line_MHz": 5.35}}}, "ground_state": {"method": "r²SCAN", "program": "dft", "energy_above_hull_meV_per_atom": 33, "magnetic_order": "none"}, "notes_on_the_results": {"notes": ["At Pt, a coarser mesh of k-points changes the gradient by 8%.", "By Löwdin's projections in the DFT code, Pt's d orbitals hold 9.07 electrons, and dxy + dx²−y² − (dxz + dyz)/2 − dz² is −0.25, with z along the axis of Vzz. These counts move charge from anions to cations, so they compare only between sites with like neighbours, and to about 0.03 electron. A positive imbalance makes Vzz more positive, but uneven p orbitals, which aren't counted, often outweigh it.", "The gradient at Pt is what is left of large parts that cancel.", "At Cu1 and Cu2, a coarser mesh of k-points may change the gradient by up to a quarter, or by 0.04 × 10²¹ V/m² where it is small.", "The remaining notes are on the crystal's structure and ground state.", "Learned potentials relaxed some other structures of this formula and put them higher, and DFT didn't calculate them, so one may still be lower."]}, "run_times": {"this_property": ["r²SCAN single point with electric field gradients (5 atoms, 6,534 k-points): 3.4 min on 4 vCPUs (Intel Xeon).", "r²SCAN single point with electric field gradients on a coarser k-mesh as a check (5 atoms, 3,125 k-points): 41 s on 4 vCPUs (Intel Xeon).", "r²SCAN single point (5 atoms, 1,568 k-points): 18 s on 4 vCPUs (AMD EPYC).", "Together these used 17 vCPU-minutes."]}}